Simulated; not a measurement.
{"formula": "Y12Ni6Ag", "space_group": "Im-3", "property": "magnetic moments under pressure", "method": {"name": "r²SCAN, from cells of slightly less and more volume with the shape and atoms relaxed, at 0 K", "program": "dft", "known_error": "In our tests of r²SCAN on three strongly magnetic metals, the net moment's fall with pressure was within 12% of the measured one in two of them, but three times too small in YFe₂, and in 29 crystals whose d ln m/d ln V was 1 or more, another meta-GGA found no magnetic order in half, and typically differed by a factor of two in the rest."}, "notes": ["The remaining notes are on the crystal's structure and ground state.", "r²SCAN can give a metal moments that are too large, or that the real one lacks, and can choose the wrong order."], "structure": {"cell": {"a": 9.703}, "sites": [["Y", "24g", 0, 0.1873, 0.3038], ["Ni", "12e", 0.1221, 0, 0.5], ["Ag", "2a", 0, 0, 0]], "relaxed_in": "r²SCAN", "starting_structure": "a calculated one from the Alexandria database"}, "values": {"log_moment_slope_with_log_volume": 1.89, "hydrostatic_bulk_modulus_GPa": 55.5}, "ground_state": {"method": "r²SCAN", "program": "dft", "energy_above_hull_meV_per_atom": 15, "magnetic_order": "ferromagnetic"}, "notes_on_the_results": {"notes": ["With 2% less and more volume (steps of 0.02 in ln V), and the shape and atoms relaxed, in the same magnetic order, the pressure changes by +1.15 and −1.07 GPa, which is a bulk modulus of 55.5 GPa.", "The integral of the spin density's size, which is 0.20 μB per atom, changes by −4.64% when squeezed and by +2.93% when stretched, so d ln m/d ln V is 1.89. The net moment changes by −0.177 and +0.112 μB per formula unit."]}, "run_times": {"this_property": ["r²SCAN relaxation in a fixed cell, 3 runs (19 atoms, 6×6×6 k-mesh, spin-polarised): from 63 s (4 steps) to 88 s (5 steps) on 16 vCPUs (Intel Xeon), summing to 3.7 min."]}}